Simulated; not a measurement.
{"series": "Loss of CO from Cu(CO)Z as a neutral molecule, in the gas", "what_changes": "the ligand Z, which stays", "about": "These values are gathered from the members' own records, and the series may have further members that aren't given here. A pair of members is compared in the methods that have both. The methods disagree on it if two put it in opposite orders, each by more than any stated margin, and it's otherwise too close to tell if one is within that margin. Signs are counted likewise. A percentage is null where the mean size is within the margin. Agreement between methods doesn't show that they're right.", "quantities": [{"quantity": "the reaction's enthalpy at 298 K, in kJ/mol", "methods_and_checks": ["Single points, in Gaussian bases, on PBE0-D3(BJ) structures, with shared vibrational and spin–orbit terms. CCSD(T) is in a triple-zeta basis, with MP2's correction to quadruple zeta. A member may never have been made. The check that follows covers only the members that are marked as within it. On 25 measured binding enthalpies of neutral ligands (mostly CO on transition metals, and amines and ethers on group 13), ωB97M-V is off by a mean of 13 kJ/mol (12%), and misses the marks that were set beforehand."], "members": [{"member": "CuCp(CO) (Z = Cp)", "note": "It's within the check. ωB97M-V's reaction energy is 31 kJ/mol below CCSD(T)'s 212 (both electronic), so the main value is unsure.", "ωB97M-V": 173.5, "PBE0-D3(BJ)": 205.3, "r²SCAN-D4": 257.9, "ωB97M(2)": 225.9, "CCSD(T)": 204.0}, {"member": "CuCl(CO) (Z = Cl)", "note": "It's within the check. ωB97M-V's reaction energy is 27 kJ/mol below CCSD(T)'s 186 (both electronic), so the main value is unsure.", "ωB97M-V": 153.2, "PBE0-D3(BJ)": 175.8, "r²SCAN-D4": 220.1, "ωB97M(2)": 195.9, "CCSD(T)": 180.2}, {"member": "Cu(acac)(CO) (Z = acac, acetylacetonato)", "note": "It's within the check.", "ωB97M-V": 136.2, "PBE0-D3(BJ)": 160.2, "r²SCAN-D4": 202.3, "ωB97M(2)": 172.8, "CCSD(T)": 150.2}, {"member": "Cu(hfac)(CO) (Z = hfac, hexafluoroacetylacetonato)", "note": "It's within the check.", "ωB97M-V": 139.2, "PBE0-D3(BJ)": 161.1, "r²SCAN-D4": 201.6, "ωB97M(2)": 174.6, "CCSD(T)": 153.0}, {"member": "Cu(nacnac)(CO) (Z = nacnac, N,N'-dimethyl-2,4-pentanediiminato)", "note": "It's within the check.", "ωB97M-V": 117.8, "PBE0-D3(BJ)": 140.9, "r²SCAN-D4": 178.5, "ωB97M(2)": 152.6, "CCSD(T)": 126.0}], "agreement": {"margin": 4.0, "all methods": {"on_each_member's_sign": {"agree": 5, "disagree": 0}, "on_each_pair's_order": {"agree": 9, "disagree": 0, "too_close_to_tell": 1}}, "PBE0-D3(BJ) against ωB97M-V": {"on_each_member's_sign": {"agree": 5, "disagree": 0}, "on_each_pair's_order": {"agree": 9, "disagree": 0, "too_close_to_tell": 1}, "mean_difference": 24.7, "mean_absolute_difference_as_percent_of_the_mean_size": 17.1, "mean_absolute_difference_in_changes_between_members_as_percent_of_their_mean_size": 16.5}, "r²SCAN-D4 against ωB97M-V": {"on_each_member's_sign": {"agree": 5, "disagree": 0}, "on_each_pair's_order": {"agree": 9, "disagree": 0, "too_close_to_tell": 1}, "mean_difference": 68.1, "mean_absolute_difference_as_percent_of_the_mean_size": 47.3, "mean_absolute_difference_in_changes_between_members_as_percent_of_their_mean_size": 40.4}, "ωB97M(2) against ωB97M-V": {"on_each_member's_sign": {"agree": 5, "disagree": 0}, "on_each_pair's_order": {"agree": 9, "disagree": 0, "too_close_to_tell": 1}, "mean_difference": 40.4, "mean_absolute_difference_as_percent_of_the_mean_size": 28.0, "mean_absolute_difference_in_changes_between_members_as_percent_of_their_mean_size": 33.1}, "CCSD(T) against ωB97M-V": {"on_each_member's_sign": {"agree": 5, "disagree": 0}, "on_each_pair's_order": {"agree": 9, "disagree": 0, "too_close_to_tell": 1}, "mean_difference": 18.7, "mean_absolute_difference_as_percent_of_the_mean_size": 13.0, "mean_absolute_difference_in_changes_between_members_as_percent_of_their_mean_size": 45.0}}}, {"quantity": "the length of the bond that breaks, in Å", "methods_and_checks": ["Relaxed in PBE0-D3(BJ), in the DFT code. On 33 measured gas-phase bond lengths, PBE0-D3(BJ) is off by a mean of 0.009 Å (0.5%), and passes the marks that were set beforehand."], "members": [{"member": "CuCp(CO) (Z = Cp)", "PBE0-D3(BJ)": 1.753}, {"member": "CuCl(CO) (Z = Cl)", "PBE0-D3(BJ)": 1.782}, {"member": "Cu(acac)(CO) (Z = acac, acetylacetonato)", "PBE0-D3(BJ)": 1.765}, {"member": "Cu(hfac)(CO) (Z = hfac, hexafluoroacetylacetonato)", "PBE0-D3(BJ)": 1.775}, {"member": "Cu(nacnac)(CO) (Z = nacnac, N,N'-dimethyl-2,4-pentanediiminato)", "PBE0-D3(BJ)": 1.768}]}]}